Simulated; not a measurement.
{"formula": "C11H10O3N2S", "space_group": "Cm", "property": "effective masses", "method": {"name": "r²SCAN+rVV10 without spin–orbit coupling or phonons, as the bare bands' conductivity masses, averaged over each edge's carriers at 300 K", "program": "The DFT code and BoltzTraP2 26.3.1"}, "notes": ["A carrier's mass is the harmonic mean over directions.", "The distance to the next band is the least at one k-point, among the states within 0.1 eV of the edge.", "A density-of-states mass gives the effective density of states at 300 K, and can lie under the conductivity mass where a band isn't parabolic.", "Coordinates of k are in the reciprocal axes of the conventional cell.", "The remaining notes are on the crystal's structure and ground state.", "In a crystal of molecules, the gap in r²SCAN+rVV10 was typically 35 to 45% narrower than by G₀W₀ in our tests."], "structure": {"cell": {"a": 10.587, "b": 9.125, "c": 5.33, "beta": 94.75}, "sites": [["C", "2a", 0, 0, 0], ["C", "2a", 0.0285, 0, 0.7549], ["C", "2a", 0.2065, 0, 0.0647], ["C", "4b", 0.027, 0.4154, 0.3605], ["C", "4b", 0.0525, 0.3817, 0.6437], ["C", "4b", 0.1921, 0.4148, 0.722], ["C", "4b", 0.3952, 0.1278, 0.2581], ["H", "2a", 0.9058, 0, 0.0624], ["H", "2a", 0.9662, 0, 0.5841], ["H", "4b", 0.0158, 0.2772, 0.7036], ["H", "4b", 0.0961, 0.3628, 0.2488], ["H", "4b", 0.2194, 0.3701, 0.9083], ["H", "4b", 0.2545, 0.3672, 0.5908], ["O", "2a", 0.4867, 0, 0.7565], ["O", "4b", 0.3509, 0.2497, 0.2372], ["N", "2a", 0.1016, 0, 0.1761], ["N", "2a", 0.3275, 0, 0.1936], ["S", "2a", 0.1892, 0, 0.7399]], "relaxed_in": "r²SCAN+rVV10", "starting_structure": "a measured one from the Crystallography Open Database"}, "values": {"electron_mass_mₑ": 12, "electron_masses_by_direction_mₑ": {"at 22° from c": 7.8, "along b": 12, "along [101]": 25}, "electron_density_of_states_mass_mₑ": 14, "effective_density_of_conduction_states_at_300_K_per_cm3": 1.3e+21, "conduction_bottom_at": "zone-boundary point k = (1, 0, 0)", "distance_to_the_next_conduction_band_eV": 0.11, "hole_mass_mₑ": 7.0, "hole_masses_by_direction_mₑ": {"at 14° from the normal to the bc plane": 3.9, "along b": 8.3, "at 14° from c": 20}, "hole_density_of_states_mass_mₑ": 6.3, "effective_density_of_valence_states_at_300_K_per_cm3": 4e+20, "valence_top_at": "zone-boundary point k = (0, 0, 0.5)", "distance_to_the_next_valence_band_eV": 0.28}, "ground_state": {"method": "r²SCAN+rVV10", "program": "dft", "energy_above_hull_meV_per_atom": 242, "magnetic_order": "none"}, "notes_on_the_results": {"notes": ["The remaining notes are on the crystal's structure and ground state.", "Its volume ends 6% smaller than in the measured structure from which it began. The calculation leaves out thermal and zero-point expansion."], "on_the_method": {"known_error": "We have no test on crystals of molecules or on bands as narrow as its electrons' and holes', whose masses depend strongly on the functional, and whose real carriers often hop as small polarons."}}, "run_times": {"this_property": ["r²SCAN+rVV10 single point with band energies, 4 runs (27 atoms, 48 k-points): from 11 s (bands at 66 k-points) to 23 s (bands at 320 k-points) on 16 vCPUs (AMD EPYC), summing to 73 s.", "BoltzTraP2, band interpolation and Boltzmann transport (27 atoms, 5 bands, 323 irreducible k-points): 4 s on 4 vCPUs (Intel Xeon).", "Together these used 20 vCPU-minutes."]}}